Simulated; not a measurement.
{"material": "amorphous AlN", "defect": "Y in place of Al", "method": "These results are calculated by density functional theory, in the hybrid HSE06 unless a key names another functional. The film is modelled by 6 periodic cells, with no surface, which were chosen from 12 for a low energy and a wide gap. First the learned potential PET-MAD-S 1.6 quenched them from the melt at about 100 K/ps, with springs to keep hot anions from pairing. r²SCAN then aged each by keeping whichever of over 100 local disturbances lowered it, and r²SCAN+rVV10 relaxed it to zero stress. Plain r²SCAN then relaxed its atoms once more. Each site is a random Al atom of a cell. The film only relaxes about the defect, and isn't melted or annealed with it, so an impurity that was there during growth may be bonded otherwise. Our plane-wave PAW DFT code relaxed each charge at fixed volume and spin, first in r²SCAN (500 eV) from distorted starts and from the neighbouring charges' structures, and then in HSE06 (450 eV) from the best of those, at the k-point (¼, ¼, ¼), with Γ too for the band edges. Spin–orbit coupling and zero-point motion are left out. Charged cells have Kumagai and Oba's correction, and vertical levels that of Gake et al., both in our own code, with the film's dielectric constants from perturbation theory in r²SCAN, at Γ in one to three of its cells.", "known_error": "In our tests, mostly on vacancies, H and main-group guests in oxides and nitrides, a site's thermodynamic level in HSE06 moved by 0.05 eV in VASP at the same structures (root mean square), by 0.2 in a cell four times as large, and by 0.2 with 60% more starts, which moved a mean of six sites by 0.1. Most hardly moved, and a few by 1 eV or more. Those starts moved HSE06's vertical levels by 0.4 eV, and formation energies in both HSE06 and r²SCAN by 0.2, apart from two sites in Si₃N₄. Where we compared them, HSE06's gaps of such cells lay from about 1.5 eV under measured ones (SiO₂ and AlN) to about 1 over (Nb₂O₅), so whether a level near an edge is in a real film's gap isn't settled.", "check_against_measurements": "We found no measured level of an identified defect in an amorphous nitride. In HSE06, eleven vertical levels in amorphous oxides were 0.9 eV from measured absorption, photoemission and detrapping energies (root mean square), which misses our bar of 0.6, though an absorption also has the attraction that these leave out. The error in a change was 1.2 eV, against 2.1 for predicting none. HSE06's thermodynamic levels in two silicate glasses failed against redox potentials in melts: under 80% of pairs were in order, and changes were worse than predicting none. A melt compensates each charge and these cells don't, and the errors follow the defect's charge, by about 1 eV for each unit.", "definitions": "A level is the Fermi level at which two relaxed charges are equal in energy, whatever barrier lies between them. A vertical level keeps the atoms of its first charge, and has no attraction between electron and hole. Each method's edges are its own highest filled and lowest empty levels of the same cell with nothing added. They can be tail states, and they and the film's own traps can lie on the miscoordinated atoms that a fast quench leaves. U is the level at which a charge gains an electron less that at which it loses one. It is given only at sites where every carrier is on or beside the defect, and the spin on the Y changes in both steps with no bond between anions made or broken, so its mean needn't be the difference of the mean levels. A carrier counts as spread if under about half of it lies in a sphere of 15 atoms' volume. So small a cell can't hold a shallow, hydrogen-like state. A state with no unpaired electron is spin-restricted. Each method has its own state of each charge, which is the lowest that it found, except that one with a spread carrier has to be 0.7 eV lower to count, and one with a carrier trapped elsewhere 0.5 eV. Charges that weren't tried can be lower, as the film itself can trap further carriers. A bond is any contact within 0.45 Å of the covalent radii's sum that no third atom bridges at over 80°. Formation energies have the Fermi level at the method's own valence edge, and exchange atoms with hcp Y and fcc Al. They leave out what the glass itself gained, where undoing the defect shows a gain. If the Y held all the change, its formal valence would be the charge plus 3.", "charges_tried": ["+1", "0", "−1"], "sites": 6, "levels": [{"charges": "+1/0", "above_valence_edge_in_hse06_ev": {"mean": 0.58, "standard_deviation": 0.1, "sites": 6}, "below_conduction_edge_in_hse06_ev": {"mean": 2.94, "standard_deviation": 0.14, "sites": 6}, "above_valence_edge_by_site_in_hse06_ev": [0.71, 0.6, 0.62, 0.42, 0.55, 0.58], "above_valence_edge_where_all_carriers_are_on_or_beside_the_defect_in_hse06_ev": {"mean": 0.5, "standard_deviation": 0.12, "sites": 2}, "above_valence_edge_in_r2scan_ev": {"mean": 0.11, "standard_deviation": 0.09, "sites": 6}, "notes_on_hse06": ["At 4 of the 6 sites a carrier lies mainly on the film's atoms beyond the defect's first neighbours at charge +1, in a trap that the film has anyway or that the defect made.", "At 2 of the 6 sites the spin changes on the atoms beside the Y, and hardly on the Y itself."]}, {"charges": "0/−1", "above_valence_edge_in_hse06_ev": {"mean": 3.32, "standard_deviation": 0.29, "sites": 6}, "below_conduction_edge_in_hse06_ev": {"mean": 0.2, "standard_deviation": 0.21, "sites": 6}, "above_valence_edge_by_site_in_hse06_ev": [3.63, 3.26, 3.41, 3.47, 2.79, 3.36], "above_valence_edge_in_r2scan_ev": {"mean": 2.67, "standard_deviation": 0.26, "sites": 6}, "notes_on_hse06": ["At all 6 sites a carrier lies mainly on the film's atoms beyond the defect's first neighbours at charge −1, in a trap that the film has anyway or that the defect made."]}], "vertical_levels": [{"from_charge": "+1", "to_charge": "0", "above_valence_edge_in_hse06_ev": {"mean": 1.57, "standard_deviation": 0.05, "sites": 2}, "below_conduction_edge_in_hse06_ev": {"mean": 1.97, "standard_deviation": 0.15, "sites": 2}, "above_valence_edge_by_site_in_hse06_ev": [null, null, null, 1.53, null, 1.6], "notes_on_hse06": ["At 4 of the 6 sites there is no value, as a carrier lay away from the defect, the orbital nearest the gap wasn't the defect's, the changed state wasn't found on it, or a calculation failed. The mean leaves such sites out."]}, {"from_charge": "0", "to_charge": "+1", "above_valence_edge_in_hse06_ev": {"mean": -0.34, "standard_deviation": 0.17, "sites": 2}, "below_conduction_edge_in_hse06_ev": {"mean": 3.87, "standard_deviation": 0.27, "sites": 2}, "above_valence_edge_by_site_in_hse06_ev": [null, null, null, -0.46, null, -0.22], "notes_on_hse06": ["At 4 of the 6 sites there is no value, as a carrier lay away from the defect, the orbital nearest the gap wasn't the defect's, the changed state wasn't found on it, or a calculation failed. The mean leaves such sites out.", "At 2 of the 6 sites it lies within the valence band."]}], "states_in_hse06": [{"charge": "+1", "sites_by_where_its_carriers_lie": {"some trapped elsewhere in the film": 4, "on or beside the defect": 2}, "sites_where_it_is_the_lowest_of_the_charges_tried_somewhere_in_the_gap": 6, "sites_by_unpaired_electrons": {"1": 6}, "sites_by_element_with_most_spin": {"N": 6}, "the_guests_spin_and_bonds_are_of": "the 2 of these sites with no carrier elsewhere", "spin_on_the_added_Y_where_the_state_has_unpaired_electrons": {"mean": 0.04, "standard_deviation": 0.02, "sites": 2}, "bonds_of_the_added_Y": {"N": {"mean_number": 5.5, "mean_length_angstrom": 2.36}}, "formation_energy_in_r2scan_ev": {"mean": 0.58, "standard_deviation": 1.12, "sites": 6}}, {"charge": "0", "sites_where_it_is_the_lowest_of_the_charges_tried_somewhere_in_the_gap": 6, "sites_by_unpaired_electrons": {"0": 6}, "bonds_of_the_added_Y": {"N": {"mean_number": 5.5, "mean_length_angstrom": 2.35}}, "formation_energy_in_r2scan_ev": {"mean": 0.69, "standard_deviation": 1.13, "sites": 6}}, {"charge": "−1", "sites_by_where_its_carriers_lie": {"some trapped elsewhere in the film": 6}, "sites_where_it_is_the_lowest_of_the_charges_tried_somewhere_in_the_gap": 6, "sites_by_unpaired_electrons": {"1": 6}, "sites_by_element_with_most_spin": {"Al": 6}, "spin_on_the_added_Y_where_the_state_has_unpaired_electrons": {"mean": 0.01, "standard_deviation": 0.03, "sites": 6}, "bonds_of_the_added_Y": {"N": {"mean_number": 5.3, "mean_length_angstrom": 2.33}}, "formation_energy_in_r2scan_ev": {"mean": 3.36, "standard_deviation": 0.98, "sites": 6}}], "film": {"cells": 6, "atoms_in_a_cell": {"Al": 54, "N": 54}, "atoms_of_all_its_cells_by_number_of_bonds_in_r2scan": {"Al": {"3": 6, "4": 301, "5": 17}, "N": {"3": 14, "4": 291, "5": 19}}, "density_in_r2scan_rvv10_g_per_cm3": 3.12, "static_dielectric_constant_in_r2scan": 9.81, "electronic_dielectric_constant_in_r2scan": 4.37, "gap_in_hse06_ev": 3.52, "gap_in_r2scan_ev": 2.77, "cells_found_to_trap_one_hole_stably_with_nothing_added_in_hse06": "6 of 6", "level_of_that_hole_above_valence_edge_in_hse06_ev": {"mean": 0.6, "standard_deviation": 0.09, "sites": 6}, "cells_found_to_trap_one_electron_stably_with_nothing_added_in_hse06": "5 of 6", "level_of_that_electron_above_valence_edge_in_hse06_ev": {"mean": 3.32, "standard_deviation": 0.23, "sites": 6}}, "run_times": ["a batch of r²SCAN relaxations in our DFT code, 78 runs (108 atoms): 9 to 388 s each on 16 vCPUs (AMD EPYC, Intel Xeon).", "a batch of r²SCAN single points in our DFT code, 6 runs (108 atoms): 7 to 10 s each on 16 vCPUs (AMD EPYC).", "a batch of HSE06 relaxations in our DFT code, 30 runs (108 atoms): 36 to 712 s each on 16 vCPUs (AMD EPYC).", "a batch of HSE06 single points in our DFT code, 8 runs (108 atoms): 16 to 180 s each on 16 vCPUs (AMD EPYC)."]}